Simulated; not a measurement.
{"formula": "Ca4Mn3O3(BO3)3(CO3)", "space_group": "P6_3", "property": "infrared spectrum", "method": {"name": "r²SCAN+U (U = 1.7 eV on Mn), from the harmonic vibrations at Γ and the Born charges, with those charges from Berry phases, and with the electronic permittivity in HSE06", "program": "dft", "known_error": "In our tests of r²SCAN on 200 measured infrared and Raman lines of 41 crystals, half of the frequencies were within 1.6% and nine in ten within 7%, soft ones worst, but no intensity was compared with a measurement; none of those tests was on a magnet."}, "notes": ["In our tests HSE06's electronic permittivity was 5% below the measured one in MnO, and 7 to 25% below PBEsol+U's in four oxides.", "By symmetry, the optical modes are 26E2, seen in Raman spectra alone; 25A + 25E1, seen in both Raman and infrared spectra; and 26B, seen in neither.", "Only a few kinds of bond are examined in naming a mode's motion, so it may also stretch others.", "The lines are at their harmonic, transverse frequencies. Stability away from Γ wasn't calculated. Intensities are areas, averaged over directions and for a mole of the formula as it's written. A relative one has the largest as 100, and is null where symmetry forbids the line. Brackets give the direction of the field that is absorbed. Only the main shares of the kinetic energy are given.", "The remaining notes are on the crystal's structure and ground state.", "In our tests on oxides, the gap in r²SCAN with a U missed measured ones by 0.5 eV on average, and was about as often too wide as too narrow.", "r²SCAN+U can choose the wrong magnetic order, or give one to a crystal that really has none."], "structure": {"cell": {"a": 10.61, "c": 5.897}, "sites": [["Ca", "2b", "1/3", "2/3", 0], ["Ca", "6c", 0.132, 0.3017, 0.0039], ["Mn", "6c", 0.0007, 0.5003, 0.7529], ["B", "6c", 0.2175, 0.4482, 0.5029], ["C", "2a", 0, 0, 0.1851], ["O", "6c", 0.0521, 0.1386, 0.6812], ["O", "6c", 0.0835, 0.6848, 0.5006], ["O", "6c", 0.0935, 0.6206, 0.0035], ["O", "6c", 0.1675, 0.4697, 0.2976], ["O", "6c", 0.1711, 0.4737, 0.7083]], "relaxed_in": "r²SCAN+U (U = 1.7 eV on Mn)", "starting_structure": "a calculated one from the Materials Project"}, "values": {"infrared_active_lines": 50, "strongest_line_cm-1": 1234, "its_intensity_km_per_mol": 4531, "total_intensity_km_per_mol": 21584, "highest_polar_longitudinal_frequency_cm-1": 1529, "lines": [{"frequency_cm-1": 104, "symmetry": "B", "relative_intensity": null, "raman_active": false, "kinetic_energy": "O 44%, Mn 38%, Ca 16%"}, {"frequency_cm-1": 105, "symmetry": "A (∥ c)", "relative_intensity": 0, "raman_active": true, "kinetic_energy": "O 65%, Ca 27%"}, {"frequency_cm-1": 112, "symmetry": "A (∥ c)", "relative_intensity": 0, "raman_active": true, "kinetic_energy": "O 72%, Ca 16%"}, {"frequency_cm-1": 117, "symmetry": "E2", "relative_intensity": null, "raman_active": true, "kinetic_energy": "O 37%, Mn 32%, Ca 26%"}, {"frequency_cm-1": 120, "symmetry": "E1 (⊥ c)", "relative_intensity": 0, "raman_active": true, "kinetic_energy": "Ca 45%, O 45%"}, {"frequency_cm-1": 125, "symmetry": "E1 (⊥ c)", "relative_intensity": 0, "raman_active": true, "kinetic_energy": "O 46%, Ca 32%, Mn 16%"}, {"frequency_cm-1": 131, "symmetry": "E2", "relative_intensity": null, "raman_active": true, "kinetic_energy": "O 45%, Ca 26%, Mn 22%"}, {"frequency_cm-1": 134, "symmetry": "B", "relative_intensity": null, "raman_active": false, "kinetic_energy": "Ca 90%"}, {"frequency_cm-1": 135, "symmetry": "A (∥ c)", "relative_intensity": 0, "raman_active": true, "kinetic_energy": "Ca 68%, Mn 23%"}, {"frequency_cm-1": 140, "symmetry": "B", "relative_intensity": null, "raman_active": false, "kinetic_energy": "O 71%, Ca 16%", "motion": "turns CO₃ groups"}, {"frequency_cm-1": 150, "symmetry": "E2", "relative_intensity": null, "raman_active": true, "kinetic_energy": "O 45%, Mn 27%, Ca 24%"}, {"frequency_cm-1": 160, "symmetry": "E2", "relative_intensity": null, "raman_active": true, "kinetic_energy": "O 59%, Mn 24%"}, {"frequency_cm-1": 163, "symmetry": "A (∥ c)", "relative_intensity": 2, "raman_active": true, "kinetic_energy": "Mn 35%, Ca 34%, O 28%"}, {"frequency_cm-1": 166, "symmetry": "E1 (⊥ c)", "relative_intensity": 4, "raman_active": true, "kinetic_energy": "O 35%, Ca 35%, Mn 25%"}, {"frequency_cm-1": 172, "symmetry": "A (∥ c)", "relative_intensity": 0, "raman_active": true, "kinetic_energy": "Ca 52%, Mn 35%"}, {"frequency_cm-1": 184, "symmetry": "E1 (⊥ c)", "relative_intensity": 0, "raman_active": true, "kinetic_energy": "Ca 51%, O 39%"}, {"frequency_cm-1": 186, "symmetry": "B", "relative_intensity": null, "raman_active": false, "kinetic_energy": "Ca 59%, O 30%"}, {"frequency_cm-1": 187, "symmetry": "E2", "relative_intensity": null, "raman_active": true, "kinetic_energy": "Ca 37%, Mn 35%, O 25%"}, {"frequency_cm-1": 194, "symmetry": "A (∥ c)", "relative_intensity": 6, "raman_active": true, "kinetic_energy": "O 46%, Ca 39%"}, {"frequency_cm-1": 199, "symmetry": "B", "relative_intensity": null, "raman_active": false, "kinetic_energy": "Ca 78%, O 19%"}, {"frequency_cm-1": 205, "symmetry": "E2", "relative_intensity": null, "raman_active": true, "kinetic_energy": "Ca 61%, O 32%"}, {"frequency_cm-1": 207, "symmetry": "E1 (⊥ c)", "relative_intensity": 2, "raman_active": true, "kinetic_energy": "O 68%, Ca 22%"}, {"frequency_cm-1": 209, "symmetry": "A (∥ c)", "relative_intensity": 0, "raman_active": true, "kinetic_energy": "O 52%, Mn 25%"}, {"frequency_cm-1": 212, "symmetry": "E2", "relative_intensity": null, "raman_active": true, "kinetic_energy": "Ca 75%, O 20%"}, {"frequency_cm-1": 214, "symmetry": "A (∥ c)", "relative_intensity": 1, "raman_active": true, "kinetic_energy": "O 61%, Mn 25%"}, {"frequency_cm-1": 216, "symmetry": "B", "relative_intensity": null, "raman_active": false, "kinetic_energy": "O 37%, Mn 32%, Ca 25%"}, {"frequency_cm-1": 217, "symmetry": "B", "relative_intensity": null, "raman_active": false, "kinetic_energy": "Ca 42%, O 32%, Mn 20%"}, {"frequency_cm-1": 225, "symmetry": "E2", "relative_intensity": null, "raman_active": true, "kinetic_energy": "O 48%, Mn 40%"}, {"frequency_cm-1": 226, "symmetry": "E1 (⊥ c)", "relative_intensity": 8, "raman_active": true, "kinetic_energy": "O 54%, Ca 32%"}, {"frequency_cm-1": 233, "symmetry": "E1 (⊥ c)", "relative_intensity": 17, "raman_active": true, "kinetic_energy": "O 49%, Ca 40%"}, {"frequency_cm-1": 240, "symmetry": "B", "relative_intensity": null, "raman_active": false, "kinetic_energy": "O 88%"}, {"frequency_cm-1": 247, "symmetry": "A (∥ c)", "relative_intensity": 0, "raman_active": true, "kinetic_energy": "O 72%, Ca 18%"}, {"frequency_cm-1": 249, "symmetry": "E1 (⊥ c)", "relative_intensity": 0, "raman_active": true, "kinetic_energy": "O 75%, Ca 16%"}, {"frequency_cm-1": 255, "symmetry": "B", "relative_intensity": null, "raman_active": false, "kinetic_energy": "O 66%, Ca 17%"}, {"frequency_cm-1": 257, "symmetry": "E2", "relative_intensity": null, "raman_active": true, "kinetic_energy": "O 63%, Ca 31%"}, {"frequency_cm-1": 262, "symmetry": "E2", "relative_intensity": null, "raman_active": true, "kinetic_energy": "O 58%, Mn 31%"}, {"frequency_cm-1": 263, "symmetry": "E1 (⊥ c)", "relative_intensity": 2, "raman_active": true, "kinetic_energy": "O 66%"}, {"frequency_cm-1": 273, "symmetry": "E2", "relative_intensity": null, "raman_active": true, "kinetic_energy": "O 54%, Ca 38%"}, {"frequency_cm-1": 276, "symmetry": "B", "relative_intensity": null, "raman_active": false, "kinetic_energy": "O 65%"}, {"frequency_cm-1": 279, "symmetry": "E1 (⊥ c)", "relative_intensity": 12, "raman_active": true, "kinetic_energy": "Ca 56%, O 31%"}, {"frequency_cm-1": 285, "symmetry": "A (∥ c)", "relative_intensity": 0, "raman_active": true, "kinetic_energy": "Ca 52%, O 43%"}, {"frequency_cm-1": 294, "symmetry": "B", "relative_intensity": null, "raman_active": false, "kinetic_energy": "O 77%, Ca 17%"}, {"frequency_cm-1": 300, "symmetry": "E2", "relative_intensity": null, "raman_active": true, "kinetic_energy": "O 61%, Ca 18%, Mn 16%"}, {"frequency_cm-1": 305, "symmetry": "A (∥ c)", "relative_intensity": 16, "raman_active": true, "kinetic_energy": "O 56%, Mn 26%, Ca 16%"}, {"frequency_cm-1": 307, "symmetry": "E1 (⊥ c)", "relative_intensity": 3, "raman_active": true, "kinetic_energy": "O 72%"}, {"frequency_cm-1": 309, "symmetry": "E2", "relative_intensity": null, "raman_active": true, "kinetic_energy": "O 63%, Ca 22%"}, {"frequency_cm-1": 311, "symmetry": "A (∥ c)", "relative_intensity": 8, "raman_active": true, "kinetic_energy": "O 61%, Mn 36%"}, {"frequency_cm-1": 320, "symmetry": "B", "relative_intensity": null, "raman_active": false, "kinetic_energy": "O 53%, Mn 37%"}, {"frequency_cm-1": 333, "symmetry": "E1 (⊥ c)", "relative_intensity": 0, "raman_active": true, "kinetic_energy": "O 90%", "motion": "turns BO₃ groups"}, {"frequency_cm-1": 337, "symmetry": "A (∥ c)", "relative_intensity": 0, "raman_active": true, "kinetic_energy": "O 78%"}, {"frequency_cm-1": 364, "symmetry": "B", "relative_intensity": null, "raman_active": false, "kinetic_energy": "Mn 58%, O 36%"}, {"frequency_cm-1": 368, "symmetry": "E1 (⊥ c)", "relative_intensity": 10, "raman_active": true, "kinetic_energy": "Mn 62%, O 25%"}, {"frequency_cm-1": 376, "symmetry": "B", "relative_intensity": null, "raman_active": false, "kinetic_energy": "O 95%", "motion": "turns BO₃ groups"}, {"frequency_cm-1": 378, "symmetry": "A (∥ c)", "relative_intensity": 0, "raman_active": true, "kinetic_energy": "O 77%, Mn 18%", "motion": "turns BO₃ groups"}, {"frequency_cm-1": 379, "symmetry": "E2", "relative_intensity": null, "raman_active": true, "kinetic_energy": "O 75%, Mn 21%", "motion": "turns BO₃ groups"}, {"frequency_cm-1": 382, "symmetry": "E2", "relative_intensity": null, "raman_active": true, "kinetic_energy": "O 77%, B 16%", "motion": "shifts BO₃ groups"}, {"frequency_cm-1": 390, "symmetry": "E2", "relative_intensity": null, "raman_active": true, "kinetic_energy": "O 89%"}, {"frequency_cm-1": 402, "symmetry": "E1 (⊥ c)", "relative_intensity": 9, "raman_active": true, "kinetic_energy": "O 69%, Mn 17%"}, {"frequency_cm-1": 407, "symmetry": "B", "relative_intensity": null, "raman_active": false, "kinetic_energy": "O 75%"}, {"frequency_cm-1": 416, "symmetry": "A (∥ c)", "relative_intensity": 0, "raman_active": true, "kinetic_energy": "O 78%"}, {"frequency_cm-1": 456, "symmetry": "E1 (⊥ c)", "relative_intensity": 31, "raman_active": true, "kinetic_energy": "O 57%, Mn 38%"}, {"frequency_cm-1": 457, "symmetry": "B", "relative_intensity": null, "raman_active": false, "kinetic_energy": "O 57%, Mn 40%"}, {"frequency_cm-1": 531, "symmetry": "A (∥ c)", "relative_intensity": 0, "raman_active": true, "kinetic_energy": "O 96%"}, {"frequency_cm-1": 559, "symmetry": "E1 (⊥ c)", "relative_intensity": 0, "raman_active": true, "kinetic_energy": "O 98%", "motion": "stretches Mn–O"}, {"frequency_cm-1": 560, "symmetry": "E2", "relative_intensity": null, "raman_active": true, "kinetic_energy": "O 96%", "motion": "stretches Mn–O"}, {"frequency_cm-1": 566, "symmetry": "E2", "relative_intensity": null, "raman_active": true, "kinetic_energy": "O 77%, Mn 22%", "motion": "stretches Mn–O"}, {"frequency_cm-1": 573, "symmetry": "A (∥ c)", "relative_intensity": 50, "raman_active": true, "kinetic_energy": "O 78%, Mn 21%", "motion": "stretches Mn–O"}, {"frequency_cm-1": 590, "symmetry": "B", "relative_intensity": null, "raman_active": false, "kinetic_energy": "O 98%", "motion": "stretches Mn–O"}, {"frequency_cm-1": 600, "symmetry": "B", "relative_intensity": null, "raman_active": false, "kinetic_energy": "O 87%", "motion": "bends BO₃ groups"}, {"frequency_cm-1": 613, "symmetry": "E1 (⊥ c)", "relative_intensity": 16, "raman_active": true, "kinetic_energy": "O 78%, Mn 18%", "motion": "stretches Mn–O"}, {"frequency_cm-1": 623, "symmetry": "B", "relative_intensity": null, "raman_active": false, "kinetic_energy": "O 92%", "motion": "bends BO₃ groups"}, {"frequency_cm-1": 631, "symmetry": "E2", "relative_intensity": null, "raman_active": true, "kinetic_energy": "O 94%", "motion": "bends BO₃ groups"}, {"frequency_cm-1": 643, "symmetry": "A (∥ c)", "relative_intensity": 0, "raman_active": true, "kinetic_energy": "O 96%", "motion": "bends BO₃ groups"}, {"frequency_cm-1": 654, "symmetry": "E1 (⊥ c)", "relative_intensity": 5, "raman_active": true, "kinetic_energy": "O 81%, Mn 16%", "motion": "stretches Mn–O"}, {"frequency_cm-1": 658, "symmetry": "E1 (⊥ c)", "relative_intensity": 0, "raman_active": true, "kinetic_energy": "O 92%", "motion": "bends BO₃ groups"}, {"frequency_cm-1": 660, "symmetry": "A (∥ c)", "relative_intensity": 0, "raman_active": true, "kinetic_energy": "O 88%", "motion": "bends BO₃ groups"}, {"frequency_cm-1": 660, "symmetry": "E2", "relative_intensity": null, "raman_active": true, "kinetic_energy": "O 88%", "motion": "bends BO₃ groups"}, {"frequency_cm-1": 674, "symmetry": "B", "relative_intensity": null, "raman_active": false, "kinetic_energy": "O 71%, Mn 22%", "motion": "stretches Mn–O"}, {"frequency_cm-1": 697, "symmetry": "E2", "relative_intensity": null, "raman_active": true, "kinetic_energy": "O 90%", "motion": "bends CO₃ groups"}, {"frequency_cm-1": 700, "symmetry": "E1 (⊥ c)", "relative_intensity": 0, "raman_active": true, "kinetic_energy": "O 92%", "motion": "bends CO₃ groups"}, {"frequency_cm-1": 722, "symmetry": "E2", "relative_intensity": null, "raman_active": true, "kinetic_energy": "B 76%, O 24%", "motion": "bends BO₃ groups"}, {"frequency_cm-1": 722, "symmetry": "E1 (⊥ c)", "relative_intensity": 14, "raman_active": true, "kinetic_energy": "B 77%, O 22%", "motion": "bends BO₃ groups"}, {"frequency_cm-1": 746, "symmetry": "B", "relative_intensity": null, "raman_active": false, "kinetic_energy": "B 72%, O 26%", "motion": "bends BO₃ groups"}, {"frequency_cm-1": 749, "symmetry": "A (∥ c)", "relative_intensity": 0, "raman_active": true, "kinetic_energy": "B 75%, O 24%", "motion": "bends BO₃ groups"}, {"frequency_cm-1": 850, "symmetry": "A (∥ c)", "relative_intensity": 2, "raman_active": true, "kinetic_energy": "C 79%, O 21%", "motion": "bends CO₃ groups"}, {"frequency_cm-1": 895, "symmetry": "B", "relative_intensity": null, "raman_active": false, "kinetic_energy": "C 79%, O 21%", "motion": "bends CO₃ groups"}, {"frequency_cm-1": 931, "symmetry": "E2", "relative_intensity": null, "raman_active": true, "kinetic_energy": "O 100%", "motion": "stretches B–O symmetrically"}, {"frequency_cm-1": 940, "symmetry": "B", "relative_intensity": null, "raman_active": false, "kinetic_energy": "O 98%", "motion": "stretches B–O symmetrically"}, {"frequency_cm-1": 941, "symmetry": "E1 (⊥ c)", "relative_intensity": 2, "raman_active": true, "kinetic_energy": "O 99%", "motion": "stretches B–O symmetrically"}, {"frequency_cm-1": 942, "symmetry": "A (∥ c)", "relative_intensity": 0, "raman_active": true, "kinetic_energy": "O 99%", "motion": "stretches B–O symmetrically"}, {"frequency_cm-1": 1083, "symmetry": "B", "relative_intensity": null, "raman_active": false, "kinetic_energy": "O 100%", "motion": "stretches C–O symmetrically"}, {"frequency_cm-1": 1085, "symmetry": "A (∥ c)", "relative_intensity": 0, "raman_active": true, "kinetic_energy": "O 100%", "motion": "stretches C–O symmetrically"}, {"frequency_cm-1": 1201, "symmetry": "E2", "relative_intensity": null, "raman_active": true, "kinetic_energy": "B 74%, O 25%", "motion": "stretches B–O antisymmetrically"}, {"frequency_cm-1": 1211, "symmetry": "A (∥ c)", "relative_intensity": 39, "raman_active": true, "kinetic_energy": "B 75%, O 24%", "motion": "stretches B–O antisymmetrically"}, {"frequency_cm-1": 1216, "symmetry": "E1 (⊥ c)", "relative_intensity": 5, "raman_active": true, "kinetic_energy": "B 74%, O 26%", "motion": "stretches B–O antisymmetrically"}, {"frequency_cm-1": 1220, "symmetry": "A (∥ c)", "relative_intensity": 49, "raman_active": true, "kinetic_energy": "B 75%, O 24%", "motion": "stretches B–O antisymmetrically"}, {"frequency_cm-1": 1225, "symmetry": "B", "relative_intensity": null, "raman_active": false, "kinetic_energy": "B 74%, O 26%", "motion": "stretches B–O antisymmetrically"}, {"frequency_cm-1": 1234, "symmetry": "E1 (⊥ c)", "relative_intensity": 100, "raman_active": true, "kinetic_energy": "B 75%, O 24%", "motion": "stretches B–O antisymmetrically"}, {"frequency_cm-1": 1253, "symmetry": "B", "relative_intensity": null, "raman_active": false, "kinetic_energy": "B 73%, O 27%", "motion": "stretches B–O antisymmetrically"}, {"frequency_cm-1": 1300, "symmetry": "E2", "relative_intensity": null, "raman_active": true, "kinetic_energy": "B 72%, O 28%", "motion": "stretches B–O antisymmetrically"}, {"frequency_cm-1": 1435, "symmetry": "E2", "relative_intensity": null, "raman_active": true, "kinetic_energy": "C 72%, O 28%", "motion": "stretches C–O antisymmetrically"}, {"frequency_cm-1": 1499, "symmetry": "E1 (⊥ c)", "relative_intensity": 57, "raman_active": true, "kinetic_energy": "C 73%, O 27%", "motion": "stretches C–O antisymmetrically"}]}, "ground_state": {"method": "r²SCAN+U", "program": "dft", "energy_above_hull_meV_per_atom": 0, "magnetic_order": "ferromagnetic"}, "notes_on_the_results": {"notes": ["The Born charges, as means over directions and each element's atoms, are 2.50 for Ca, 3.12 for Mn, 2.28 for B, 2.10 for C and −1.89 for O. A line's dipole needn't follow from the mean Born charges, since their principal values run from 2.37 to 4.05 for Mn, from 0.59 to 3.22 for B, from 0.39 to 2.95 for C and from −3.09 to −0.91 for O."]}, "run_times": {"this_property": ["r²SCAN+U finite-difference Γ-point phonons with their ground state (52 atoms, 45 k-points, spin-polarised): 38 min on 16 vCPUs (Intel Xeon).", "r²SCAN+U single point with Berry-phase polarisation, 53 runs (52 atoms, 45 k-points, spin-polarised): 38 s to 3.8 min each on 16 vCPUs, summing to 77 min.", "HSE06 single point (52 atoms, 12 k-points, spin-polarised): 6.6 min on 16 vCPUs (Intel Xeon).", "HSE06 DFPT permittivity and Born charges with their ground state (52 atoms, 12 k-points, further k-points of its own for the field's response, spin-polarised): 11 min on 32 vCPUs (Intel Xeon).", "Together these used 38 vCPU-hours."]}}